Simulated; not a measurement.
{"formula": "Pb3Zr2TiO9", "space_group": "Cm", "property": "piezoelectric response", "method": {"name": "r²SCAN, from the Berry phases and stresses of strained cells, the Born charges and the vibrations at Γ, at 0 K", "program": "dft", "known_error": "In our tests of r²SCAN on three crystals like wurtzite, d₃₃ was 2 to 20% from the measured one, and a soft crystal's coefficients, or those whose electrons' and atoms' parts largely cancel, can be much further off."}, "notes": ["The coefficients are the independent ones of one domain, in Voigt's notation, with x along a and y in the plane of a and b. e is for a held strain, and d for a free crystal.", "The values leave out spin–orbit coupling.", "The remaining notes are on the crystal's structure and ground state.", "In a wide-gap oxide of Ti, V, Nb, Ta, Mo or W, the gap in r²SCAN is typically 0 to 15% below the measured edge of absorption, by our tests.", "With spin–orbit coupling a gap in r²SCAN is usually too narrow, so it needn't be nearer the real one than the gap without."], "structure": {"cell": {"a": 5.96, "b": 5.84, "c": 12.179, "beta": 90.65}, "sites": [["Pb", "2a", 0, 0, 0], ["Pb", "2a", 0.0036, 0, 0.3425], ["Pb", "2a", 0.0024, 0, 0.6864], ["Zr", "2a", 0.4472, 0, 0.1843], ["Zr", "2a", 0.4486, 0, 0.5276], ["Ti", "2a", 0.4715, 0, 0.8564], ["O", "2a", 0.3997, 0, 0.0159], ["O", "2a", 0.403, 0, 0.7053], ["O", "2a", 0.4046, 0, 0.3602], ["O", "4b", 0.1586, 0.2517, 0.8633], ["O", "4b", 0.1656, 0.2363, 0.1965], ["O", "4b", 0.1679, 0.2369, 0.5393]], "relaxed_in": "r²SCAN", "starting_structure": "a calculated one from the Materials Project"}, "values": {"largest_longitudinal_e_C_per_m2": 4.97, "largest_longitudinal_d_pC_per_N": 92.2, "largest_shear_d_pC_per_N": 221, "size_of_hydrostatic_d_pC_per_N": 16.1, "largest_longitudinal_g_mV_m_per_N": 98.9, "largest_thickness_coupling_k2_percent": 28.8, "largest_shear_thickness_coupling_k2_percent": 58.9, "largest_clamped_film_e31f_C_per_m2": 6.91, "largest_harvesting_figure_GPa": 57.2, "e_C_per_m2": {"e11": 3.24, "e12": 1.59, "e13": -0.74, "e15": 0.55, "e24": -1.53, "e26": 4.6, "e31": 2.59, "e32": -0.46, "e33": -4.74, "e35": 1.52}, "d_pC_per_N": {"d11": 33.1, "d12": 7.8, "d13": -24.8, "d15": 13.7, "d24": -57.8, "d26": 213, "d31": 47.1, "d32": 5.8, "d33": -52.2, "d35": 36.0}, "elastic_constants_GPa": {"C11": 158, "C12": 63.5, "C13": 101, "C22": 229, "C23": 98.1, "C33": 207, "C44": 69.3, "C55": 67.9, "C66": 24.8, "C15": 1.5, "C25": 9.3, "C35": 20.0, "C46": 11.7}}, "ground_state": {"method": "r²SCAN", "program": "dft", "energy_above_hull_meV_per_atom": 32, "magnetic_order": "none"}, "notes_on_the_results": {"notes": ["The longitudinal e is largest in size along (x, y, z) = (0.71, 0.71, 0.01), at +4.97 C/m². Of that, −0.49 comes from the electrons with the atoms held, and +5.46 from the atoms' shifts.", "A plate's most nearly longitudinal thickness vibration has a coupling k² of up to 28.8%, with the plate's normal along (x, y, z) = (0.81, 0.58, −0.08). Along it, the static permittivity with the cell held is 40.8, and the stiffness against stretching is 144 GPa. A shear thickness vibration's k² is up to 58.9%, with the normal along b. Its motion is along (x, y, z) = (1.00, 0.00, −0.04), with an e of 4.66 C/m² in size and a stiffness at zero field of 24.0 GPa. The static permittivity along that normal is 71.4.", "In a film that its substrate holds in the plane, the transverse coefficient e₃₁,f, which is the charge on its faces for a stretch in the plane, is up to 6.91 C/m² in size, with the film's normal along (x, y, z) = (−0.33, 0.91, 0.23). With that normal, e₃₁,f is +6.91 C/m² for a stretch along (x, y, z) = (0.81, 0.40, −0.43), against +1.69 for one across that. Of the +6.91, −0.64 comes from the electrons with the atoms held, and +7.55 from the atoms' shifts, to which the vibration at 83 cm⁻¹ (44% O, 35% Pb and 17% Zr, by kinetic energy) gives +3.93. The harvesting figure e₃₁,f²/ε is up to 57.2 GPa, with the normal along (x, y, z) = (−0.51, 0.81, 0.28), where e₃₁,f is 6.32 C/m² in size and the film's relative permittivity is 78.7.", "In size, the largest longitudinal d is 92.2 pC/N, along (x, y, z) = (0.63, 0.78, 0.00). The largest voltage coefficient g of a plate with electrodes on its faces, which is d over the free crystal's permittivity, both along its normal, is 98.9 mV m/N, along (x, y, z) = (−0.87, 0.48, 0.14). The largest shear coefficient of any cut is 221 pC/N in size, with the field along b, and the shear in a plane that contains the field. The hydrostatic coefficient, which is the polarisation that an equal pressure on all sides gives, is 16.1 pC/N in size."]}, "run_times": {"this_property": ["r²SCAN DFPT Γ-point phonons, permittivity and Born charges with their ground state (15 atoms, 50 k-points, further k-points of its own for the field's response): 44 s on 16 vCPUs (AMD EPYC).", "r²SCAN DFPT Γ-point phonons with their ground state (15 atoms, 192 k-points): 1.7 min on 16 vCPUs (AMD EPYC).", "r²SCAN single point with Berry-phase polarisation, 9 runs (15 atoms, 72 k-points): 33 to 68 s each on 4 vCPUs (AMD EPYC), summing to 7.8 min.", "Together these used 70 vCPU-minutes."]}}